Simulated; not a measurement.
{"series": "Al(Cp)* → Al* + (Cp)* (Cp is cyclopentadienyl, C5H5) on θ-CuAl₂(001)", "what_changes": "the layer that covers the face", "about": "These values are gathered from the members' own records, and the series may have further members that aren't given here. A pair of members is compared in the methods that have both. The methods disagree on it if two put it in opposite orders, each by more than any stated margin, and it's otherwise too close to tell if one is within that margin. Signs are counted likewise. A percentage is null where the mean size is within the margin. Agreement between methods doesn't show that they're right.", "quantities": [{"quantity": "the top above the free molecule, in eV", "methods_and_checks": ["Plane-wave PAW DFT. rev-vdW-DF2 made the structures and vibrations, from starts that learned potentials proposed, and r²SCAN+rVV10, optB88-vdW and RPBE are single points on those structures. optB88-vdW is close kin to rev-vdW-DF2, so their agreement shows little. RPBE has no dispersion, so it binds large fragments too weakly, to the slab and to each other. A star marks what is adsorbed. Energies are electronic, with no zero-point energy unless they say so. PET-MAD ran with D3 dispersion. A covered cell keeps its whole layer, and no barrier to getting through that is counted. Against 15 barriers of small molecules on Ru, Rh, Ir and NiAl, derived from measurements (three are those of functionals that match molecular beams, one of them RPBE), the mean absolute error was 0.41 eV (46% of the mean size) in rev-vdW-DF2, 0.50 (55%) in r²SCAN+rVV10, 0.35 (39%) in optB88-vdW and 0.16 (18%) in RPBE. On average rev-vdW-DF2 put the 7 from the gas 0.56 eV (77%) too low, the 5 splittings on the surface 0.29 eV (31%) too low and the 3 recombinations 0.28 eV (22%) too high. In rev-vdW-DF2, 29 differences between them of over 0.2 eV (0.87 on average) were 58% off, and 86% had the right sign. So rev-vdW-DF2 missed our pass mark (0.2 eV and 25%, with differences under 50% off and 85% right in sign). RPBE met it. Trends between faces are barely tested. No measured case had a halogen, a precursor or a large ligand, or was on Mo or a silicide. That check is of clean faces. Among spectators only two values were checked, water's binding among O on Ru and CO's barrier to burning among O on Rh (with 0.44 of a layer, against the measured 0.5), and the mean absolute error was 0.18 eV (20% of the mean size) in rev-vdW-DF2, 0.33 (37%) in r²SCAN+rVV10, 0.18 (21%) in optB88-vdW and 0.27 (30%) in RPBE. These are too few for a pass."], "members": [{"member": "none", "note": "In DFT a rough band between a minimum of the reactants and one of the products showed no saddle above both, so the top is the highest minimum on it.", "r²SCAN+rVV10": -0.87, "optB88-vdW": -0.69, "RPBE": 0.13}, {"member": "Al*, 16 in the cell, or 10.9 a nm²", "note": "Its own record lists doubts.", "r²SCAN+rVV10": -1.42, "optB88-vdW": -1.03, "RPBE": -0.3}]}]}